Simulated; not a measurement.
{"formula": "MgS", "space_group": "Fm-3m", "property": "phonon-limited carrier mobility", "of": {"carriers": "electrons"}, "method": {"name": "Iterated Boltzmann equation with all phonons and electron–phonon matrix elements in PBEsol at the structure given, dipoles and quadrupoles included, on bands that our own script fitted to HSE06's, without spin–orbit coupling", "program": "ABINIT 10.8.3, and our DFT code for HSE06's bands", "known_error": "It leaves out defects, dopants and two-phonon scattering, and in our tests on ten mobilities it gave 0.7 to 3.2 times the measured value, and typically 1.7 times."}, "notes": ["The remaining notes are on the crystal's structure and ground state.", "The gap in r²SCAN is typically 20 to 30% too narrow, by our tests."], "caution": "Some of these results are doubtful; see the notes after them.", "values": {"drift_mobility_300K_cm2_per_V_s": 170, "weighted_mobility_300K_cm2_per_V_s": 100, "diffusion_coefficient_300K_cm2_per_s": 4.4, "momentum_relaxation_time_300K_fs": 33, "acoustic_branches_share_of_resistance_to_nearest_5_percent": 0, "conductivity_mass_300K_in_electron_masses": 0.35, "density_of_states_mass_of_all_valleys_300K_in_electron_masses": 0.73, "effective_density_of_states_300K_1e19_per_cm3": 1.6, "modelled_seebeck_coefficient_at_1e18_per_cm3_300K_microvolt_per_K": -400, "modelled_highest_power_factor_300K_microwatt_per_cm_K2": 11, "electronic_permittivity": 4.9, "static_permittivity": 15.0, "highest_phonon_energy_meV": 51}, "structure": {"cell": {"a": 5.204}, "sites": [["Mg", "4a", 0, 0, 0], ["S", "4b", 0.5, 0.5, 0.5]], "relaxed_in": "r²SCAN", "starting_structure": "a measured one from the Crystallography Open Database"}, "ground_state": {"method": "r²SCAN", "program": "our DFT code", "energy_above_hull_meV_per_atom": 0, "magnetic_order": "none"}, "notes_on_the_results": {"notes": ["The electrons lie in three valleys at X.", "The permittivities are PBEsol's, with its gap widened by 1.12 eV, as much as HSE06 widens it between PBEsol's edges. 1/ε∞ − 1/ε₀, together with the polar phonons' energy, sets how strongly those of long wavelength scatter. At shorter wavelengths the scattering keeps more of PBEsol's own screening.", "The Seebeck coefficient and the power factor are from a model with these carriers alone, in which the conductivity is a power of the energy, fitted to the Boltzmann equation's solution. The power factor is the highest within the doping that the model covers, at about 2 × 10¹⁹ per cm³. The model leaves out scattering by dopants, screening by their carriers, and phonon drag. In our tests on 19 samples of seven crystals, within the doping that it covers, it gave 0.3 to 1.4 times the measured Seebeck coefficients, and typically 0.8 times. It gave 1.2 to 6 times four measured power factors. Whether a crystal with so wide a gap can be doped that far isn't calculated. With a third as many wavevectors the power factor is 11% higher.", "With PBEsol's own bands (conductivity mass 0.36 mₑ) and electronic permittivity (5.6), the mobility would be about the same. With a third as many wavevectors for the carriers, the mobility changes by under 2%.", "The remaining notes are on the crystal's structure and ground state.", "Learned potentials relaxed some other structures of this formula and put them higher, and DFT didn't calculate them, so one may still be lower."]}, "run_times": {"this_property": ["ABINIT, PBEsol search for band valleys with its ground state (2 atoms): 28 s on 32 vCPUs (AMD EPYC).", "ABINIT, PBEsol DFPT electron–phonon coupling with its ground state and iterative Boltzmann mobilities (2 atoms, 5×5×5 q-mesh, k-meshes up to 64×64×64 near the band edge): 8.2 min on 32 vCPUs (AMD EPYC)."]}}